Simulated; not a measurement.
{"step": "SiF3CH3* → SiF2CH3* + F*", "face": "Pt(111)", "about": "Part of a network of reactions for the thermal atomic layer deposition of Pt on itself. The slab was cut from the crystal at rev-vdW-DF2's lattice (a = 3.954 Å), and is 6.8 Å thick, with its lowest 50% of atoms held. In rev-vdW-DF2's tests of this slab with Cl, CO and an adatom, a finer k-mesh than the energies' moved an energy of adsorption by up to 0.02 eV (1.5%), a wider cell (where the site was the same) by 0.03 eV (1.7%), and more held layers by 0.04 eV (2.7%), where the percentages are of those energies' mean size.", "method": "Plane-wave PAW DFT in our DFT code. rev-vdW-DF2 made the structures and vibrations, from starts that learned potentials proposed, and r²SCAN+rVV10, optB88-vdW and RPBE are single points on those structures. optB88-vdW is close kin to rev-vdW-DF2, so their agreement shows little, and RPBE has no dispersion, so it binds large fragments too weakly. A star marks what is adsorbed. Each fragment is alone in its cell on a clean face, where a film that grows is crowded and rough. Energies are electronic, with no zero-point energy unless they say so. The slab is Pt76, with its lowest 38 atoms held, in a cell of 1.29 nm² by 25 Å, with a dipole correction. Its k-mesh is 2×2 shifted for structures and 3×3 shifted for energies, which are extrapolated from a Gaussian smearing of 0.2 eV. Each energy had a search for lower electronic states. rev-vdW-DF2's also tested for a magnet, and the other methods have spin only where it found one. Wavenumbers are with the slab held still, so by the reduced mass the stretch of a bond to one of its atoms is too low, by up to about half where that atom is much the lighter. Reactants and products are each at their lowest found, and apart, from runs that aren't among those timed here. For a metal complex that any cycle doses, a whole silane, H2, O2, O3 and N2O, that is only among the forms in which it lands from the gas. Free molecules and solids were relaxed in rev-vdW-DF2 too, in cells and meshes of their own, and each method has one cutoff for them and the slab. Atoms count as bonded within 1.22 times the sum of their covalent radii plus 0.1 Å, and hollows of different stacking aren't told apart.", "search": "The learned potential PET-MAD began 18 scans and 40 guesses with the bonds half made, and refined the lowest, which it also tried at 24 other places. Another learned potential climbed from 32 copies of the lowest tops. DFT tried 3 of the lowest paths, and a lower one may exist. Moves between sites and conformers are taken to be faster than the step. One calculator jumped between all these structures, which is the likely cause of any warning on its trajectory's energy.", "known_errors": ["Against 15 barriers of small molecules on Ru, Rh, Ir and NiAl, derived from measurements (three are those of functionals that match molecular beams, one of them RPBE), the mean absolute error was 0.41 eV (46% of the mean size) in rev-vdW-DF2, 0.50 (55%) in r²SCAN+rVV10, 0.35 (39%) in optB88-vdW and 0.16 (18%) in RPBE. On average rev-vdW-DF2 put the 7 from the gas 0.56 eV (77%) too low, the 5 splittings on the surface 0.29 eV (31%) too low and the 3 recombinations 0.28 eV (22%) too high. In rev-vdW-DF2, 29 differences between them of over 0.2 eV (0.87 on average) were 58% off, and 86% had the right sign. So rev-vdW-DF2 missed our pass mark (0.2 eV and 25%, with differences under 50% off and 85% right in sign). RPBE met it. Trends between faces are barely tested. No measured case had a halogen, a precursor or a large ligand, or was on Mo or a silicide.", "A random 162 steps were searched again on PET-MAD alone, about three times as hard and from another seed. In rev-vdW-DF2 its top was over 0.1 eV lower (about 14% of a typical barrier) in 24, and that much higher in 11. Only 10 of the lower ones were converged saddles that lead to the products, and those were at most 0.5 eV lower.", "As a test of the program alone, VASP made r²SCAN+rVV10 single points on the same structures for 1099 steps of smaller fragments without spin. Its barriers differed from our DFT code's by a mean 0.004 eV (0.6% of their mean size), and by at most 0.03."], "outcome": "The top is a saddle that was converged on DFT's forces, with a negative curvature along its mode. DFT relaxations from its two sides gave the structures before and after it. Those could stop at 0.05 eV/Å, so either may be a shelf and no true minimum.", "top_above_the_reactants_eV": {"rev-vdW-DF2": 1.23, "r²SCAN+rVV10": 1.13, "optB88-vdW": 1.26, "RPBE": 1.65, "range": "0.52 eV, 39% of their mean size (0.13 eV without RPBE)"}, "top_above_the_free_molecule_eV": {"rev-vdW-DF2": 0.92, "r²SCAN+rVV10": 0.69, "optB88-vdW": 0.85, "RPBE": 1.82, "range": "1.13 eV, 106% of their mean size (0.23 eV without RPBE)", "signs": "agree"}, "reaction_energy_eV": {"rev-vdW-DF2": 1.12, "r²SCAN+rVV10": 1.0, "optB88-vdW": 1.16, "RPBE": 1.42, "range": "0.42 eV, 36% of their mean size (0.16 eV without RPBE)", "signs": "agree"}, "rates": {"about": "By transition-state theory, at kT/h over the highest in free energy of the top and the two sides, with no tunnelling, diffusion or count of equivalent paths. Where two fragments meet, a constant is per site, and is to be multiplied by both coverages. The adsorbate's atoms vibrate harmonically on a rigid slab, with imaginary modes and those under 50 cm⁻¹ raised to that, which understates the entropy of what is loosely bound.", "°C": [200, 300, 400], "forward": {"rev-vdW-DF2_zero_point_change_to_the_top_eV": -0.04, "rev-vdW-DF2_prefactor_over_the_top_at_300_°C_per_s": "7.5e+11", "log10_rate_constant_per_s": {"rev-vdW-DF2": [-0.9, 1.4, 3.0], "r²SCAN+rVV10": [0.2, 2.3, 3.7], "optB88-vdW": [-1.1, 1.2, 2.8], "RPBE": [-5.3, -2.3, -0.2], "range": [5.5, 4.6, 3.9], "range_without_RPBE": [1.3, 1.1, 0.9]}}, "backward": {"rev-vdW-DF2_zero_point_change_to_the_top_eV": -0.01, "rev-vdW-DF2_prefactor_over_the_top_at_300_°C_per_s": "2.4e+12", "log10_rate_constant_per_s": {"rev-vdW-DF2": [11.3, 11.5, 11.6], "r²SCAN+rVV10": [11.0, 11.3, 11.4], "optB88-vdW": [11.4, 11.6, 11.7], "RPBE": [10.0, 10.4, 10.7], "range": [1.4, 1.2, 1.0], "range_without_RPBE": [0.4, 0.3, 0.3]}}, "from_the_gas": {"about": "Of an ideal gas that is trapped at every collision, and then either leaves or takes this step, on 15 sites a nm².", "collisions_per_site_and_s_at_10_Pa": [8100.0, 7300.0, 6800.0], "log10_chance_per_collision": {"rev-vdW-DF2": [-13.5, -11.7, -10.3], "r²SCAN+rVV10": [-11.0, -9.6, -8.6], "optB88-vdW": [-12.7, -11.0, -9.8], "RPBE": [-23.1, -19.6, -17.1], "range": [12.1, 10.0, 8.5], "range_without_RPBE": [2.5, 2.1, 1.7]}}}, "in_rev-vdW-DF2": {"apart": {"SiF3CH3*": "no bond to the slab", "SiF2CH3*": "Si to 1 Pt", "F*": "F to 1 Pt"}, "along_the_path": {"before": {"eV_against_the_top_on_the_structures_mesh": -1.23, "parting_Si5–F8_Å": 1.59, "bonded": "no bond to the slab"}, "top": {"eV_against_the_top_on_the_structures_mesh": 0.0, "parting_Si5–F8_Å": 2.08, "bonded": "Si to 1 Pt; F to 1 Pt"}, "after": {"eV_against_the_top_on_the_structures_mesh": -0.16, "parting_Si5–F8_Å": 3.12, "bonded": "Si to 1 Pt; F to 1 Pt"}}, "at_the_top": {"bonds_to_the_slab_Å": {"Si5–Pt(s)": [2.4], "F8–Pt(s)": [2.09]}, "own_bonds_Å": {"C1–H2": 1.09, "C1–H3": 1.1, "C1–H4": 1.1, "C1–Si5": 1.87, "Si5–F6": 1.66, "Si5–F7": 1.61, "Si5–F8": 2.08}, "bader_charge_e": -0.07, "bader_charges_e": {"C1": -0.69, "H2": 0.04, "H3": 0.03, "H4": 0.04, "Si5": 2.88, "F6": -0.84, "F7": -0.84, "F8": -0.67}, "work_function_eV": {"clean": 5.95, "with_it": 6.22}, "d_band_centre_of_the_bonded_atoms_when_clean_eV": -2.18, "largest_move_of_a_slab_atom_Å": 0.13, "wavenumbers_cm-1": "110i 35i 30 59 73 102 150 171 266 280 320 370 416 658 700 749 820 850 1223 1389 1400 2947 3024 3061", "structure_Å": "C1 0.00 0.00 3.47; H2 -0.59 0.87 3.18; H3 -0.59 -0.92 3.37; H4 0.28 0.11 4.53; Si5 1.59 -0.18 2.50; F6 1.88 -1.79 2.77; F7 2.97 0.37 3.14; F8 1.35 1.84 2.07; Pt(s) 1.57 -0.50 0.13; Pt(s) 1.23 2.28 0.03"}}, "notes": ["SiF3CH3* is taken as it lands from the gas, with no full bond from its Si to the slab. A form with one may be much lower, and may be the one in which it lands on another face.", "In RPBE the reactant lies above the free molecule at this structure, so that method's rates here mean little."], "run_times": ["a search for a fragment's poses with the learned potential PET-MAD (84 atoms): 487 s on 16 vCPUs (AMD EPYC).", "a search for a step's saddles with the learned potential PET-MAD (84 atoms): 2,278 s on 16 vCPUs (Intel Xeon).", "rev-vdW-DF2 search for a saddle and its ends in our DFT code, with the learned potential PET-MAD choosing the steps, 2 runs (84 atoms): 1,043 to 1,426 s each on 16 vCPUs (AMD EPYC, Intel Xeon).", "rev-vdW-DF2 relaxation of a slab in our DFT code (76 atoms): 85 s on 16 vCPUs (Intel Xeon).", "rev-vdW-DF2 single point on a slab in our DFT code, with a search for lower electronic states, 3 runs (76 to 84 atoms): 26 to 1,090 s each on 16 vCPUs (AMD EPYC, Intel Xeon).", "r²SCAN+rVV10 single point on a slab in our DFT code, with a search for lower electronic states, 2 runs (76 to 84 atoms): 201 to 738 s each on 16 vCPUs (AMD EPYC, Intel Xeon).", "optB88-vdW single point on a slab in our DFT code, with a search for lower electronic states, 2 runs (76 to 84 atoms): 106 to 216 s each on 16 vCPUs (AMD EPYC, Intel Xeon).", "RPBE single point on a slab in our DFT code, with a search for lower electronic states, 2 runs (76 to 84 atoms): 73 to 88 s each on 16 vCPUs (AMD EPYC, Intel Xeon).", "searches for saddles and their ends with a learned potential, and not DFT (84 atoms): 18 s on one shared H100.", "rev-vdW-DF2 force constants of an adsorbate by finite differences in our DFT code, 2 runs (84 atoms): 685 to 1,065 s each on 16 vCPUs (AMD EPYC, Intel Xeon)."]}